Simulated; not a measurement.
{"formula": "Sc2TiAl3", "space_group": "Imma", "property": "orbital make-up of the electronic states", "method": {"name": "r²SCAN, with Löwdin's projections of the states", "program": "our DFT code", "known_error": "In our tests on 61 crystals, our DFT code and VASP agreed within 0.05 eV on a centre and 1 point on a share nine times in ten, but another choice of orbitals often changes a share by 10 to 60% of itself, and typically moves a centre by 0.1 eV, or by 0.3 for an early metal's d and 0.7 for a metal's p."}, "notes": ["Our DFT code projects the states on free atoms' orbitals, made orthogonal by Löwdin's method, and our own script averages over energy, so counts and shares are approximate.", "A shell's centre is the mean energy of the middle 80% of its filled states, over all its element's atoms, and its marks are the means around their 10% and 90% points. Its count includes its share of the bonds, so a formally empty shell has one too.", "Energies are from the Fermi level, and states are counted down to −17 eV. A shell may have gaps between its marks, so its centre is a mean and needn't be a level. Weight in a distant band can pull a mark far out, and the centre too.", "Densities of states are of both spins, and are converged to about 5%, except beside narrow peaks and in dips. Those at the Fermi level are averaged over about 0.1 eV, so beside a steep edge they take in its tail.", "The rest of the states lies in shells that aren't named, such as most elements' outer s, or in no orbital, as between the atoms. Most metals' empty p shells aren't projected on, so their neighbours' counts and shares take in part of that weight.", "The d shell of Sc is wide enough to take in part of the neighbours' states, so its weight in the filled states and at the Fermi level can be too high.", "The remaining notes are on the crystal's structure and ground state.", "r²SCAN can give a metal moments that are too large, or that the real one lacks, and can choose the wrong order."], "structure": {"cell": {"a": 4.769, "b": 6.383, "c": 14.336}, "sites": [["Sc", "4e", 0, 0.25, 0.1687], ["Sc", "4e", 0, 0.25, 0.4949], ["Ti", "4e", 0, 0.25, 0.8382], ["Al", "4a", 0, 0, 0], ["Al", "8h", 0, 0.0282, 0.6705]], "relaxed_in": "r²SCAN", "starting_structure": "a calculated one from the Alexandria database"}, "values": {"filled_shells": {"Sc 3d": {"electrons_per_atom": 2.0, "centre_eV": -1.89, "lower_mark_eV": -4.9, "upper_mark_eV": -0.3}, "Ti 3d": {"electrons_per_atom": 3.0, "centre_eV": -1.6, "lower_mark_eV": -4.3, "upper_mark_eV": -0.3}, "Al 3p": {"electrons_per_atom": 2.4, "centre_eV": -2.9, "lower_mark_eV": -6.1, "upper_mark_eV": -1.1}}, "states_at_the_fermi_level_per_eV_per_atom": 0.49, "mean_states_per_eV_per_atom_in_ranges_from_the_fermi_level": {"−1.5 to 0 eV": 0.54, "−0.3 to 0 eV": 0.49, "0 to 0.3 eV": 0.48, "0 to 1.5 eV": 1.06}, "shares_at_the_fermi_level_percent": {"Sc 3d": 43, "Ti 3d": 35, "Al 3p": 12, "the rest": 10}, "states_at_the_fermi_level_per_eV_per_atom_of_its_element": {"Sc 3d": 0.63, "Ti 3d": 1.02, "Al 3p": 0.11}}, "ground_state": {"method": "r²SCAN", "program": "our DFT code", "energy_above_hull_meV_per_atom": 69, "magnetic_order": "antiferromagnetic"}, "notes_on_the_results": {"notes": ["Within 1.5 eV of the Fermi level the density of states, per eV and atom and averaged over about 0.1 eV, is highest (1.32) at +0.60 eV. Within 1.5 eV of the Fermi level it is lowest (0.43) at −0.25 eV."]}, "run_times": {"this_property": ["Our DFT code, r²SCAN single point with density of states (24 atoms, 8×8×8 k-mesh, 15×15×15 k-mesh for the density of states, spin-polarised): 23 min on 16 vCPUs (Intel Xeon)."]}}